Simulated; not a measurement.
{"material": "amorphous SiO₂/largely crystalline HfO₂ with an oxide layer of 50% In and 50% Li", "family": "dipole layers between amorphous silica and largely crystalline hafnia", "design": {"dopant": "Li", "codopant": "In", "share": 50}, "added_cations_1e14_per_cm2": {"In": 3.63, "Li": 3.63}, "method": "Learned potentials made this structure. NEP89 quenched the two films, and PET-MAD relaxed them, and then, with every mass set to 25 u, melted the middle of the stack at 5000 K, held it at 3200 K for 4.5 ps, cooled it to 1400 K in 9 ps and then to 100 K, and relaxed it. r²SCAN at 500 eV (PAW, Γ point, dipole correction) then relaxed it for up to 12 steps, towards 0.12 eV/Å. Atoms tagged 0 stayed where the potentials put them, and those tagged 2 moved as one body. The undoped stacks' and crystalline oxides' values were calculated beforehand in the DFT code, with the same PAW files. A threshold shift is the vacuum step of a blank, which is the same stack with a layer of HfO₂, less this stack's.", "check_against_measurements": "This method missed its check: for six elements, differences between mean shifts were 0.32 V off, where 0.25 was allowed and predicting no change gives 0.44. That supports a large change's direction, and not its size. The other quantities are unchecked. No measured shift was compared for In. No measured shift was compared for Li.", "limits": "There is no silicon channel, gate metal or fixed charge, and the layer was put at the interface by hand. The potentials have no explicit long-range electrostatics. PET-MAD's energies favour large dipoles more than r²SCAN's do, so it probably exaggerates differences between layers. The slab's free faces can set its gap. The melt's height is fixed by an assumed volume for each oxide, which the added thickness mostly repeats.", "note": "This is one small glass. Its step scatters from glass to glass by 0.6 to 1.2 V, depending on the layer, so only the mean of many is a prediction. A state's shares are as the DFT code divides it among the atoms, and another division would give other shares.", "zero_of_the_shifts": "The blank only adds HfO₂ to HfO₂, which should shift nothing, yet its vacuum step lies 0.26 ± 0.05 V from that of the stack with no layer, for an unknown cause. So the zero of these shifts is unsure by about that much, and those from the blank were mostly more negative than the measured ones.", "threshold_shift_of_all_cells_V": {"mean": -0.662, "standard_error": 0.074, "cells": 127, "mean_from_the_stack_with_no_layer": -0.394}, "r2SCAN": {"vacuum_step_hafnia_less_silica_eV": 0.625, "slab_gap_eV": 3.423, "highest_filled_state_shares": {"Si": 0.0, "O": 0.95, "Hf": 0.05, "Li": 0.0, "In": 0.0}, "lowest_empty_state_shares": {"Si": 0.03, "O": 0.57, "Hf": 0.08, "Li": 0.03, "In": 0.28}, "threshold_shift_V": -2.021, "largest_force_left_eV_per_angstrom": 0.103, "dopants": {"In": {"effective_coordination_number": 4.77, "oxygen_bond_angstrom": 2.13, "share_of_its_oxygens_on_Si": 0.4, "share_of_its_oxygens_on_Hf": 0.6}, "Li": {"effective_coordination_number": 2.62, "oxygen_bond_angstrom": 1.952, "share_of_its_oxygens_on_Si": 0.44, "share_of_its_oxygens_on_Hf": 0.67}}, "Si_O_Si_bridges": 44, "oxygens_on_one_Si": 9, "O_O_bonds": 0}, "structure_from_the_learned_potentials": {"cell_angstrom": [10.5, 10.5, 28.0], "elements": "Si O O Si O O O O O O O O O O Si O O O O Si O Si O Si O O O Si O O Si O Si Si O O O O O Si O O Si Si Si Si Si O O O O O O Si Si O O O Si Si Si Si O O O O O O Si Si O O O O Hf O O Hf Hf O O Hf O O O O O Hf Hf O O Hf Hf O O Hf O O O O O Hf O O O Hf Hf Hf O O Hf O O O Hf O O O O O O O O Hf O Hf Hf Hf Hf O O O O O O O O Hf Hf Hf Hf O O O O Li Li O In O In O Li Li O O O In In O", "tags": "1001111100110100100000001010110110011001000101000001100100111100111110012212212222211111122211212111212122211212122211221122112121112212122211111111111111111111", "positions_angstrom": [[5.805, 5.69, 9.801], [6.033, 1.217, 6.265], [3.886, 8.082, 8.581], [4.565, 5.099, 12.377], [1.336, 3.676, 11.265], [0.812, 6.348, 11.734], [9.915, 0.342, 9.846], [7.099, 4.852, 10.276], [4.447, 2.524, 7.992], [1.002, 2.716, 5.228], [2.733, 1.847, 10.01], [7.484, 2.591, 11.484], [8.086, 0.843, 7.951], [1.579, 8.012, 9.776], [3.244, 1.565, 8.521], [6.092, 9.52, 7.797], [10.48, 8.94, 11.568], [9.304, 9.105, 8.0], [6.905, 5.936, 5.994], [1.547, 9.244, 5.832], [5.449, 5.414, 8.244], [9.769, 4.477, 8.461], [0.288, 3.91, 7.361], [2.596, 6.413, 5.955], [6.418, 1.344, 13.63], [10.462, 9.365, 5.553], [7.767, 9.482, 10.07], [6.982, 0.121, 6.967], [5.357, 3.685, 12.665], [6.322, 7.223, 9.904], [2.14, 1.703, 5.843], [3.171, 5.082, 13.107], [6.249, 7.402, 13.778], [4.805, 9.402, 8.768], [7.857, 9.764, 5.899], [8.965, 3.34, 9.307], [2.371, 8.389, 12.437], [8.753, 5.523, 7.771], [1.642, 5.239, 5.357], [1.997, 2.198, 11.45], [5.622, 3.816, 6.092], [9.032, 7.354, 5.936], [8.516, 5.862, 6.207], [6.634, 2.735, 12.886], [4.952, 2.414, 6.441], [10.145, 0.03, 11.512], [9.152, 8.893, 6.364], [4.192, 6.049, 5.936], [2.104, 0.169, 5.291], [2.278, 7.878, 5.25], [9.487, 4.816, 5.346], [4.529, 5.272, 10.717], [6.944, 8.388, 12.25], [5.515, 5.344, 6.608], [2.284, 7.912, 8.332], [5.257, 9.501, 10.32], [2.138, 6.531, 7.51], [2.01, 1.713, 7.479], [8.684, 10.223, 9.01], [1.25, 7.912, 11.422], [0.36, 4.948, 11.089], [8.21, 3.787, 10.694], [3.814, 0.082, 8.359], [1.738, 9.137, 7.436], [0.165, 5.289, 9.521], [8.979, 0.406, 12.501], [5.603, 6.323, 12.725], [0.893, 1.04, 11.683], [6.569, 8.591, 10.708], [0.465, 4.179, 5.77], [3.65, 2.209, 5.494], [1.497, 0.235, 14.602], [7.358, 10.25, 22.705], [2.11, 3.239, 22.723], [7.408, 8.462, 18.632], [2.11, 10.243, 22.711], [4.553, 6.736, 22.772], [7.284, 5.097, 15.151], [5.982, 3.239, 21.231], [9.797, 3.242, 22.769], [7.357, 3.246, 22.699], [0.737, 10.244, 21.239], [9.799, 6.746, 22.763], [1.268, 4.995, 16.779], [8.963, 9.789, 18.69], [6.135, 10.079, 19.091], [3.7, 6.274, 17.904], [4.865, 2.917, 17.325], [7.265, 4.767, 18.653], [2.11, 6.746, 22.721], [4.554, 3.234, 22.767], [0.739, 3.245, 21.248], [2.178, 5.216, 18.565], [0.84, 3.316, 19.018], [10.123, 4.993, 20.953], [2.278, 2.15, 14.671], [2.146, 8.491, 20.759], [1.059, 10.369, 19.045], [6.071, 1.404, 16.611], [5.801, 8.835, 14.367], [7.394, 8.493, 20.754], [9.387, 7.533, 15.572], [10.121, 8.495, 20.947], [0.856, 6.809, 19.099], [2.149, 4.996, 20.766], [8.652, 8.494, 22.336], [3.402, 1.486, 22.344], [5.192, 10.304, 17.324], [6.549, 6.648, 19.079], [7.396, 5.001, 20.75], [2.045, 1.684, 18.623], [4.553, 10.236, 22.769], [8.952, 7.472, 17.594], [9.799, 10.244, 22.762], [8.649, 1.494, 22.333], [7.393, 1.494, 20.747], [3.887, 1.135, 18.055], [6.37, 4.375, 16.787], [10.122, 1.497, 20.949], [4.866, 1.487, 20.948], [9.21, 2.121, 15.8], [6.031, 3.318, 19.102], [4.871, 4.99, 20.956], [3.402, 8.486, 22.345], [3.766, 2.929, 15.644], [4.471, 7.385, 16.482], [8.649, 4.993, 22.336], [0.119, 8.637, 18.455], [5.984, 10.24, 21.237], [8.894, 3.823, 18.228], [3.284, 3.498, 18.449], [7.833, 6.934, 14.234], [2.146, 1.498, 20.759], [4.87, 8.487, 20.954], [6.187, 8.496, 17.055], [7.359, 6.745, 22.715], [9.098, 5.254, 15.865], [0.74, 6.744, 21.244], [5.988, 6.74, 21.242], [3.405, 4.987, 22.349], [10.282, 3.573, 16.853], [3.036, 7.09, 15.149], [3.694, 9.24, 16.531], [5.693, 6.394, 15.157], [1.158, 1.867, 16.769], [8.465, 1.043, 19.267], [9.588, 3.276, 13.758], [7.613, 3.584, 13.922], [2.008, 8.727, 14.493], [8.793, 9.444, 15.067], [7.404, 10.036, 13.578], [0.436, 8.898, 16.509], [7.368, 1.925, 15.417], [0.872, 10.497, 8.635], [9.393, 4.422, 11.67], [0.868, 3.565, 14.542], [0.458, 7.109, 14.489], [10.243, 0.331, 15.81], [1.826, 5.486, 14.646], [2.888, 2.148, 12.77]]}, "structure_after_r2SCAN": {"cell_angstrom": [10.5, 10.5, 28.0], "elements": "Si O O Si O O O O O O O O O O Si O O O O Si O Si O Si O O O Si O O Si O Si Si O O O O O Si O O Si Si Si Si Si O O O O O O Si Si O O O Si Si Si Si O O O O O O Si Si O O O O Hf O O Hf Hf O O Hf O O O O O Hf Hf O O Hf Hf O O Hf O O O O O Hf O O O Hf Hf Hf O O Hf O O O Hf O O O O O O O O Hf O Hf Hf Hf Hf O O O O O O O O Hf Hf Hf Hf O O O O Li Li O In O In O Li Li O O O In In O", "tags": "1001111100110100100000001010110110011001000101000001100100111100111110012212212222211111122211212111212122211212122211221122112121112212122211111111111111111111", "positions_angstrom": [[5.881, 5.739, 9.771], [6.033, 1.217, 6.265], [3.886, 8.082, 8.581], [4.697, 5.19, 12.342], [1.419, 3.796, 11.192], [0.866, 6.448, 11.691], [9.974, 0.371, 9.826], [7.21, 4.953, 10.232], [4.447, 2.524, 7.992], [1.002, 2.716, 5.228], [2.724, 1.849, 9.994], [7.515, 2.668, 11.454], [8.086, 0.843, 7.951], [1.575, 8.117, 9.762], [3.244, 1.565, 8.521], [6.092, 9.52, 7.797], [10.566, 9.066, 11.602], [9.304, 9.105, 8.0], [6.905, 5.936, 5.994], [1.547, 9.244, 5.832], [5.449, 5.414, 8.244], [9.769, 4.477, 8.461], [0.288, 3.91, 7.361], [2.596, 6.413, 5.955], [6.492, 1.422, 13.615], [10.462, 9.365, 5.553], [7.798, 9.546, 10.055], [6.982, 0.121, 6.967], [5.484, 3.796, 12.695], [6.362, 7.29, 9.836], [2.14, 1.703, 5.843], [3.294, 5.213, 13.04], [6.426, 7.486, 13.654], [4.805, 9.402, 8.768], [7.857, 9.764, 5.899], [9.0, 3.338, 9.315], [2.489, 8.51, 12.37], [8.753, 5.523, 7.771], [1.642, 5.239, 5.357], [2.039, 2.313, 11.427], [5.622, 3.816, 6.092], [9.032, 7.354, 5.936], [8.516, 5.862, 6.207], [6.735, 2.815, 12.89], [4.952, 2.414, 6.441], [10.192, 0.143, 11.51], [9.152, 8.893, 6.364], [4.192, 6.049, 5.936], [2.104, 0.169, 5.291], [2.278, 7.878, 5.25], [9.487, 4.816, 5.346], [4.622, 5.306, 10.686], [7.038, 8.468, 12.203], [5.515, 5.344, 6.608], [2.284, 7.912, 8.332], [5.277, 9.529, 10.312], [2.138, 6.531, 7.51], [2.01, 1.713, 7.479], [8.735, 10.255, 9.001], [1.317, 8.017, 11.436], [0.41, 5.044, 11.052], [8.27, 3.852, 10.692], [3.814, 0.082, 8.359], [1.738, 9.137, 7.436], [0.163, 5.347, 9.482], [8.997, 0.519, 12.456], [5.766, 6.408, 12.606], [0.882, 1.216, 11.692], [6.61, 8.643, 10.674], [0.465, 4.179, 5.77], [3.65, 2.209, 5.494], [1.691, 0.456, 14.507], [7.695, 10.523, 22.554], [2.448, 3.512, 22.571], [7.7, 8.731, 18.483], [2.448, 10.517, 22.559], [4.891, 7.009, 22.62], [7.541, 5.24, 15.021], [6.32, 3.512, 21.08], [10.135, 3.516, 22.617], [7.695, 3.52, 22.548], [1.075, 10.518, 21.088], [10.137, 7.02, 22.611], [1.531, 5.245, 16.674], [9.265, 10.075, 18.465], [6.436, 10.334, 18.946], [4.005, 6.534, 17.721], [5.162, 3.155, 17.219], [7.568, 5.033, 18.511], [2.447, 7.02, 22.57], [4.891, 3.507, 22.615], [1.077, 3.519, 21.096], [2.504, 5.491, 18.429], [1.132, 3.579, 18.845], [10.46, 5.267, 20.802], [2.493, 2.367, 14.621], [2.484, 8.765, 20.608], [1.365, 10.618, 18.894], [6.354, 1.628, 16.514], [5.887, 8.883, 14.283], [7.732, 8.767, 20.603], [9.599, 7.712, 15.479], [10.458, 8.768, 20.796], [1.191, 7.072, 18.951], [2.487, 5.27, 20.615], [8.99, 8.768, 22.185], [3.739, 1.76, 22.193], [5.448, 10.545, 17.214], [6.852, 6.918, 18.928], [7.733, 5.275, 20.599], [2.348, 1.938, 18.502], [4.89, 10.51, 22.618], [9.254, 7.684, 17.506], [10.136, 10.518, 22.611], [8.986, 1.767, 22.182], [7.73, 1.768, 20.596], [4.177, 1.38, 17.959], [6.649, 4.593, 16.669], [10.459, 1.771, 20.798], [5.204, 1.761, 20.796], [9.495, 2.324, 15.688], [6.331, 3.597, 18.967], [5.209, 5.264, 20.805], [3.739, 8.759, 22.193], [4.017, 3.133, 15.548], [4.757, 7.642, 16.28], [8.987, 5.267, 22.185], [0.426, 8.89, 18.335], [6.321, 10.513, 21.085], [9.154, 3.995, 18.112], [3.578, 3.749, 18.321], [8.036, 7.098, 14.117], [2.483, 1.772, 20.608], [5.207, 8.761, 20.802], [6.464, 8.746, 16.905], [7.697, 7.019, 22.564], [9.326, 5.473, 15.772], [1.078, 7.018, 21.093], [6.326, 7.014, 21.09], [3.742, 5.261, 22.198], [10.595, 3.788, 16.795], [3.279, 7.295, 15.011], [3.951, 9.498, 16.353], [5.916, 6.485, 15.027], [1.439, 2.082, 16.652], [8.754, 1.347, 19.078], [9.768, 3.209, 13.902], [7.78, 3.628, 13.888], [2.254, 8.962, 14.459], [8.96, 9.629, 15.032], [7.497, 10.128, 13.595], [0.716, 9.092, 16.372], [7.651, 2.117, 15.349], [1.023, 10.358, 8.834], [9.457, 4.502, 11.639], [1.068, 3.762, 14.498], [0.663, 7.338, 14.388], [10.462, 0.506, 15.761], [2.004, 5.712, 14.568], [3.008, 2.278, 12.679]]}, "run_times": ["melt and quench of 2 cells with the learned potential PET-MAD, 64 runs (160 atoms): 4,083 to 8,524 s each on 4 vCPUs (AMD EPYC).", "r²SCAN relaxation, 127 runs (160 atoms): 105 to 904 s each on 16 vCPUs (AMD EPYC, Intel Xeon).", "HSE06 single point, 4 runs (160 atoms): 442 to 1,433 s each on 16 vCPUs (AMD EPYC, Intel Xeon)."]}